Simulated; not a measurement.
{"formula": "ZrO2", "space_group": "P4_2/nmc", "property": "point defect", "of": {"defect": "Co on Zr's site"}, "method": {"name": "r²SCAN supercell at one k-point, searched from several starting structures in PBEsol, relaxed in VASP, given its energies by single points in our DFT code, corrected for its size, and set against HSE06's band edges, with VASP's changes of energy in a larger supercell of 144 atoms", "program": "VASP 6.6.1 for the supercells' structures, with our DFT code for their energies, our DFT code for the band edges and the permittivity, and pydefect 0.10.1 for the correction", "known_error": "Twenty-nine levels of Ti to Cu, nearly all in tetrahedral semiconductors, were 0.2 eV from measured ones on average, but both in gaps of over 3.5 eV were 0.8 too high; formation energies were 0.5 eV off for Schottky and Frenkel pairs, nearly all in halides, and a like calculation of neutral oxygen vacancies was 0.8 eV off; those tests had no larger supercell. This method failed a later check on 3d metals on a host atom's site, though it would have passed without the cases in Ge. It missed 8 of 35 measured levels, and we allowed at most a fifth. With each missed one put at a band edge, it was off by 19% of the gap on average, and a guess of mid-gap by 23%. That leaves out 10 more, which it hadn't been run for. Of the 19 in hosts other than Ge it missed 1, and was off by 10%, against that guess's 24%. All those tests but the oxygen vacancies' had VASP's energies for the supercells, and not our DFT code's. The cells weren't relaxed again in our DFT code, which would usually change the energies only slightly. A capture's relaxation and emission peak are more sensitive to that."}, "notes": ["Charges from +3 to −3 were calculated, in a supercell of 60 atoms whose images lie 9.6 Å apart. There, at one mean-value k-point, away from Γ, VASP relaxed 45 defect structures with PBEsol, and then, with r²SCAN, the best at each charge that the defect held. A relaxation stops, often at its first step in the second functional, once it is predicted to gain under 4 meV more in the first or 8 meV in the second, and that gain is counted. One that runs out of steps may have up to 50 meV left. The size correction (after Kumagai and Oba) uses a static permittivity of 18 to 75 by axis.", "The remaining notes are on the crystal's structure and ground state.", "The gap in r²SCAN is typically 20 to 30% too narrow, by our tests."], "caution": "Some of these results are doubtful; see the notes after them.", "values": {"host_band_gap_eV": 5.71, "stable_charges": [3, 0, -1, -2, -3], "further_charges_may_be_stable": true, "transition_levels": [{"charges": "+3/0", "above_valence_band_eV": 1.47, "below_conduction_band_eV": 4.23}, {"charges": "0/-1", "above_valence_band_eV": 1.65, "below_conduction_band_eV": 4.05}, {"charges": "-1/-2", "above_valence_band_eV": 2.56, "below_conduction_band_eV": 3.15}, {"charges": "-2/-3", "above_valence_band_eV": 5.68, "below_conduction_band_eV": 0.03}], "formation_energy_with_fermi_level_at_valence_band_top_eV": {"+3": -1.95, "+2": -0.38, "+1": 1.2, "0": 2.47, "-1": 4.12, "-2": 6.68, "-3": 12.35}, "formation_energy_with_fermi_level_in_mid_gap_eV": 0.97, "growth_for_these_energies": {"favours_the_defect": "most", "chemical_potentials_from_elements_at_0_K_eV": {"Co": -1.72, "Zr": -8.95}, "in_equilibrium_with": ["O₂ gas at 1000 K and 1 bar", "solid Co₃O₄ from the Materials Project"]}, "unpaired_electrons": {"+3": 2, "0": 5, "-1": 4, "-2": 3, "-3": 2}, "capture_of_a_carrier": {"charge_before": -1, "captures": "electron", "zero_phonon_line_eV": 3.15, "relaxation_energy_eV": 0.99, "mean_phonon_energy_meV": 59, "huang_rhys_factor": 16.8, "classical_barrier_to_nonradiative_capture_eV": 1.18, "emission_peak_if_radiative_eV": 2.16, "emission_width_at_300_K_eV": 0.63}}, "structure": {"origin_choice": 2, "cell": {"a": 3.601, "c": 5.228}, "sites": [["Zr", "2a", 0.75, 0.25, 0.75], ["O", "4d", 0.25, 0.25, 0.0532]], "relaxed_in": "r²SCAN", "starting_structure": "a calculated one from the Materials Project"}, "ground_state": {"method": "r²SCAN", "program": "our DFT code", "energy_above_hull_meV_per_atom": 27, "magnetic_order": "none"}, "notes_on_the_results": {"notes": ["Aligned by the mean electrostatic potential, HSE06's valence-band top lies 0.73 eV below r²SCAN's, and its conduction-band bottom 0.39 eV above r²SCAN's, whose gap is 4.59 eV with the supercell's settings. Unless it is said below, a deep level stays put while those edges move, so its depth changes by that edge's shift.", "The formation energies and levels are from single points in our DFT code with r²SCAN, at the same k-point, on the structures that VASP relaxed: the perfect cell's and the defect's at charges of +3, +2, +1, 0, −1, −2 and −3. The elements' energies are our DFT code's too, as the chemical potentials are. The structures, the spins, the orbitals that decide which states count, the changes in the larger supercell and the relaxation that follows a capture are VASP's. So are r²SCAN's own gap and band edges above.", "With r²SCAN, VASP also relaxed the states that are stable or nearly so in a larger supercell, of 144 atoms whose images lie 12.7 Å apart, and corrected them likewise. That changed their energies by +0.37 eV at +3, +0.20 eV at +2, +0.11 eV at +1, +0.11 eV at 0, +0.07 eV at −1, +0.07 eV at −2 and +0.14 eV at −3. The results include those changes, while the structures, the relaxation that follows a capture and any other state's energy are the first cell's. Counting from the valence-band top, the first cell alone gave (+3/0) at 1.56 eV; (0/−1) at 1.70 eV; (−1/−2) at 2.55 eV; (−2/−3) at 5.61 eV.", "The level (+3/0) takes more than one electron at once (negative U), and there the charge +2 lies 0.10 eV higher and +1 lies 0.20 eV higher.", "At a charge of −1, with four unpaired electrons and 79% of the atoms' spin on one Co, it has 6 O at 1.90 to 2.60 Å, where Zr had 8 O at 2.07 to 2.40 Å (of which 2 O are now 2.71 Å away). At a charge of −2, with three unpaired electrons and 91% of the atoms' spin on one Co, it has 6 O at 2.02 to 2.57 Å, where Zr had 8 O at 2.07 to 2.40 Å (of which 2 O are now 2.62 Å away). At a charge of 0, with five unpaired electrons and 68% of the atoms' spin on one Co, it has 4 O at 1.85 Å, where Zr had 8 O at 2.07 to 2.40 Å (of which 4 O are now 2.68 to 2.71 Å away). At a charge of −3, with two unpaired electrons and 90% of the atoms' spin on one Co, it has 4 O at 2.00 to 2.06 Å, where Zr had 8 O at 2.07 to 2.40 Å (of which 4 O are now 2.77 to 3.24 Å away), and lies 0.9 Å off the site. At a charge of +3, with two unpaired electrons and 50% of the atoms' spin on one Co, it has 6 O at 1.74 to 2.53 Å, where Zr had 8 O at 2.07 to 2.40 Å (of which 2 O are now 2.70 to 3.02 Å away), and lies 0.7 Å off the site, and one O atom has moved 1.1 Å towards the defect's site, and two O have formed a bond of 1.37 Å.", "At a charge of −1 the defect can capture an electron from the conduction-band bottom, which frees 3.15 eV. The atoms then move, by 2.1 amu^½ Å in mass-weighted distance, and give 0.99 eV to phonons, so the emission peaks at 2.16 eV. Of that relaxation, 0.41 eV is the correction for the cell's size, mostly for the ions' polarisation beyond it. The motion and its forces are only those within the cell. By the forces that set off that motion, the phonons' mean energy is 59 meV, and so the Huang–Rhys factor is 17. That makes the band 0.57 eV wide at half its height in the cold, and 0.63 eV at 300 K. The two states' parabolas cross 1.2 eV up, which is the classical barrier to capture without light. Any error in HSE06's gap passes into these energies. Stiff modes rule the phonons' mean energy, so the Huang–Rhys factor is a lower bound. This isn't the light of a transition within Co's own d or f shells, which wasn't calculated. In our tests in GaN, this method's emission peaks were 0.15 to 0.9 eV too low.", "Where Co has a partly filled d or f shell, its levels are less sure, since r²SCAN misplaces such a shell. That near the conduction-band bottom, and at so high a charge, (−2/−3) may not lie in the gap at all, given the error of the correction for the cell's size.", "O₂ is taken as no richer than at 1000 K and 1 bar, and all else is at 0 K. With the Fermi level less than 0.65 eV above the valence-band top, or less than 2.37 eV below the conduction-band bottom, its energy is below zero, so it would form until it had pushed the Fermi level back.", "The level (−2/−3) lies inside r²SCAN's own conduction band, and would leave the gap if it moved with that edge to HSE06's. No charge more positive than +3 was calculated, though it may reach one, so a level may be missing, and the formation energy too high. Only the nearest neighbours are listed, so longer bonds may be left out. HSE06 often makes so wide a gap too narrow, by a few tenths of an eV or, in the widest, by over 2 eV, so levels may lie further from one edge or both than is given, and one just inside the true gap may be missed. The edges' error also passes into the formation energies of charged states, and of those with a shallow or localised carrier.", "The functionals r²SCAN, HSE06 and DD-RSH-CAM agree that this defect can turn positive (a donor level) or negative (an acceptor level), but not on its charges: in r²SCAN it is stable at a charge of +3, 0, −1, −2 and −3; in HSE06 at +3, −1 and −2; in DD-RSH-CAM at +3, +2, −1 and −2. A level counts here however deep it is, and needn't dope the crystal. Further charges may be stable in each. The one level that can be compared is (−1/−2): r²SCAN, HSE06 and DD-RSH-CAM put it 45%, 36% and 38% of the way up their gaps, and differ by 9% of the gap. These results aren't independent: each hybrid starts from r²SCAN's structures and spins and tries no other charge, and r²SCAN takes HSE06's band edges. The programs differ too, since r²SCAN's energies are our DFT code's and a hybrid's are VASP's, which can account for part of any disagreement. In r²SCAN, the two programs put this defect's levels up to 0.06 eV apart, or 1.0% of the gap.", "The remaining notes are on the crystal's structure and ground state.", "The crystal lies 27 meV per atom above another structure of this formula, a measured one (COD 2300296) in space group P2_1/c."]}, "run_times": {"this_property": ["Our DFT code, r²SCAN single point, 9 runs: from 6 s (6 atoms, 150 k-points) to 91 s (60 atoms, 1 k-point, spin-polarised, charged cell) on 4 vCPUs (Intel Xeon), summing to 7.2 min.", "Our DFT code, HSE06 single point with band energies (6 atoms, 72 k-points, bands at 4 k-points): 11 s on 16 vCPUs (AMD EPYC).", "Our DFT code, r²SCAN single point with band energies (6 atoms, 256 k-points, bands at 4 k-points): 9 s on 4 vCPUs (Intel Xeon).", "Our DFT code, r²SCAN DFPT Γ-point phonons, permittivity and Born charges with their ground state (6 atoms, 150 k-points, further k-points of its own for the field's response): 19 s on 4 vCPUs (AMD EPYC).", "pydefect, finite-size charge corrections, 56 runs: 1 to 3 s each on 4 vCPUs, summing to 2.0 min.", "Its runs, timed or not, include those on the perfect crystal, and any on an element, but not those behind its hull of competing phases."]}}